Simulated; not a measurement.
{"subject": "Segregation of Cl to the coincidence interface of Ir(111) with bcc Ta(110)", "series": ["Guests at the coincidence interface of Ir(111) with bcc Ta(110), in which the guest changes", "Cl at the interfaces of Ir (fcc), in which the other material or the faces that meet changes"], "method": "Plane-wave PAW r²SCAN, at a cutoff of 570 eV, with no spin–orbit coupling, zero-point energy or entropy. The periodic cell has 112 sites and one guest for every 0.77 nm² of the interface, 8.2 Å from its images. Its size is fixed, and its second interface, whose atoms are held, is 13.4 Å away across the Ir. The learned potential PET-MAD proposed forms at the interface from 72 starts. r²SCAN relaxed 6 of those forms, mostly the likeliest to be lowest. The perfect crystal, in a cell of 108 sites, was searched likewise. The starts had the guest both on sites and in holes, and an atom that it replaces goes to the perfect crystal. A guest beside a vacancy wasn't tried, and a large one may lie lower there. Nor was it tried on the sites of the Ta or inside that, where it may lie lower. Relaxations ran to 0.015 eV/Å, looser than the program's default, on 5 k-points with a Gaussian smearing of 0.25 eV. Each energy is a single point on 33 k-points, at a smearing of 0.15 eV, with a search for lower electronic states, extrapolated to no smearing. In those the program solves a few k-points and interpolates to the rest, which isn't its default, and the search's trials take a coarser mesh. The other cells' meshes are about as dense. The other methods are such single points on r²SCAN's lowest structures, scaled to their own volume of Ir: PBEsol (390 eV, lengths × 0.9959) and RPBE (390 eV, lengths × 1.011). Neighbours are an element's atoms up to 1.25 times as far as its nearest. A segregation energy is a form's energy less that of the guest's lowest form in the perfect crystal, so a negative one means that the interface binds it. Whether the guest would dissolve or precipitate isn't tested.", "known_errors": "In our tests on 6 cases at interfaces, twice the area moved the lowest segregation energy by 0.04 eV on average (8% of the mean size, and at most 0.11 eV), and the change in the work of separation by 0.07 eV on average (8% of the mean size, and at most 0.18 eV). Harder searches on other potentials found a form over 0.05 eV lower, in the bulk or at the interface, in none of 20 random cases, and on the faces in 4 of 20. None of those tests had a compound wire or SiO2. ", "lab_check": "Too few measurements could be compared to pass or fail our segregation energies at interfaces. Against the only one, a loosely measured enthalpy at Al's interface with Al₂O₃, r²SCAN bound the guest too weakly, by 57% of the measured size.", "clean_interface": {"method": "r²SCAN", "surface_cells_of_wire_and_partner": [6, 5], "angle_between_their_shortest_lattice_vectors_deg": 19.5, "wire_strain_percent": 0, "partner_principal_strains_percent": [0.8, -1.3], "wire_thickness_A": 13.4, "partner_thickness_A": 9.3, "wire_atoms_in_a_full_layer": 12, "wire_atoms_added_at_the_interface": 0, "wires_outer_layers": [{"atoms": 12, "spacing_from_the_partners_first_layer_A": 2.3}], "pairs_across_the_interface": {"Ir-Ta": {"shortest_A": 2.51, "within_3.73_A": {"pairs_per_nm2": 52.1, "mean_A": 3.0}}}, "work_of_separation_J_m2": 5.7, "work_of_parting_one_layer_within_the_wire_J_m2": 3.67, "found_by": "learned potentials' searches over translations and the number of the wire's atoms, with the lowest forms relaxed in r²SCAN. The orientation and termination were chosen, and the interface was kept sharp."}, "doubts": ["Some of these results are doubtful; see the notes after them."], "in_the_perfect_crystal": [{"form": "in place of Ir", "r²SCAN": {"site_without_the_guest": {"neighbours": "12 Ir at a mean 2.72 Å", "Voronoi_volume_A3": 14.2}, "guest_off_that_site_A": 0.6, "guest_to_neighbours_A": {"Ir": [2.34, 2.34, 2.34, 2.84, 2.84, 2.84, 2.84, 2.84, 2.84]}, "guest_Voronoi_volume_A3": 14.7, "largest_move_of_the_host_A": 0.09, "guest_Bader_charge_e": -0.31}}], "at_the_interface": [{"form": "interstitial, 1.9 Å from the plane, towards the Ta", "such_places_per_nm2": 2.6, "r²SCAN": {"nearest_site_of_the_clean_cell_A": 1.49, "guest_to_neighbours_A": {"Ta": [2.34, 2.34, 2.39, 2.4, 2.57, 2.62]}, "guest_Voronoi_volume_A3": 14.2, "largest_move_of_the_host_A": 0.88, "guest_Bader_charge_e": -1.14, "segregation_energy_eV": -2.09}}, {"form": "interstitial, 1.5 Å from the plane, towards the Ta", "such_places_per_nm2": 2.6, "r²SCAN": {"nearest_site_of_the_clean_cell_A": 1.69, "guest_to_neighbours_A": {"Ta": [2.23, 2.24, 2.26, 2.37, 2.37]}, "guest_Voronoi_volume_A3": 13.6, "largest_move_of_the_host_A": 0.58, "guest_Bader_charge_e": -1.17, "segregation_energy_eV": -1.92}}, {"form": "interstitial, 1.5 Å from the plane, towards the Ta", "such_places_per_nm2": 2.6, "r²SCAN": {"nearest_site_of_the_clean_cell_A": 1.62, "guest_to_neighbours_A": {"Ta": [2.21, 2.23, 2.27, 2.38, 2.39], "Ir": [2.96, 3.31, 3.34]}, "guest_Voronoi_volume_A3": 13.5, "largest_move_of_the_host_A": 0.61, "guest_Bader_charge_e": -1.17, "segregation_energy_eV": -1.65}}, {"form": "interstitial, 1.5 Å from the plane, towards the Ta", "such_places_per_nm2": 2.6, "r²SCAN": {"nearest_site_of_the_clean_cell_A": 1.61, "guest_to_neighbours_A": {"Ta": [2.22, 2.24, 2.26, 2.34, 2.38], "Ir": [2.95, 3.29, 3.53, 3.63]}, "guest_Voronoi_volume_A3": 13.4, "largest_move_of_the_host_A": 0.63, "guest_Bader_charge_e": -1.17, "segregation_energy_eV": -1.59}}, {"form": "in place of Ir, 0.8 Å from the plane", "such_places_per_nm2": 2.6, "r²SCAN": {"site_without_the_guest": {"neighbours": "1 Ta at a mean 2.51 Å and 9 Ir at a mean 2.71 Å", "Voronoi_volume_A3": 14.9}, "guest_off_that_site_A": 0.72, "guest_to_neighbours_A": {"Ir": [2.32, 2.34, 2.69, 2.82], "Ta": [2.4, 2.64]}, "guest_Voronoi_volume_A3": 15.3, "largest_move_of_the_host_A": 0.27, "guest_Bader_charge_e": -0.56, "segregation_energy_eV": -1.56}}, {"form": "in place of Ir, 0.8 Å from the plane", "such_places_per_nm2": 2.6, "r²SCAN": {"site_without_the_guest": {"neighbours": "2 Ta at a mean 2.79 Å and 9 Ir at a mean 2.72 Å", "Voronoi_volume_A3": 14.8}, "guest_off_that_site_A": 0.7, "guest_to_neighbours_A": {"Ir": [2.29, 2.3, 2.81], "Ta": [2.38, 2.55]}, "guest_Voronoi_volume_A3": 15.3, "largest_move_of_the_host_A": 0.22, "guest_Bader_charge_e": -0.58, "segregation_energy_eV": -1.52}}], "lowest_form": {"segregation_energy_eV": {"r²SCAN": -2.09, "PBEsol": -2.1, "RPBE": -1.74}, "agreement": "The methods agree on the sign. In r²SCAN, PBEsol and RPBE the interface binds the guest. They span 0.36 eV, or 17% of the largest."}, "cohesion": {"method": "The cell is parted between its two materials by 13 Å of vacuum, with a dipole correction, and relaxed. The change in the work of separation is the guest's energy on the faces less that in its lowest form at the interface (Rice and Wang's measure), so a positive one strengthens it and a negative one embrittles it. This is ideal brittle parting, with no plasticity, and it matters only as far as the guest gathers there. r²SCAN relaxed 2 of the potential's forms on the faces. The two materials stay joined at the cell's second interface.", "lab_check": "This sort missed its lab check, of the sign of a guest's effect on adhesion. With the guest in the lowest form that counted on either face, r²SCAN (in some cases r²SCAN+rVV10) had the right sign in 12 of 13 cases where it lowers a measured adhesion, and in 6 of 11 where it raises one (3 of 11 before we found values on oxides' faces unsound, and stopped counting them). With the guest kept on the wire's face those were 9 of 13 and 9 of 11. Most of the measurements are loose, and a bare face can be far more reactive than a real one.", "doubts": ["Some of these results are doubtful; see the notes after them."], "with_the_guest_on_the_face_of_the_wire": {"form": "added, 1.9 Å beyond the outermost plane of the face of Ir", "r²SCAN": {"guest_to_neighbours_A": {"Ir": [2.48, 2.49, 2.49]}, "largest_move_of_the_host_A": 0.07, "guest_Bader_charge_e": -0.37, "change_in_work_function_eV": -0.25, "segregation_energy_eV": -6.27}, "change_in_work_of_separation_eV_per_guest": {"r²SCAN": -4.18, "PBEsol": -3.9, "RPBE": -4.17}, "at_this_coverage": {"r²SCAN": {"J_m2": -0.87, "percent_of_the_clean_work": -15.3}}, "agreement": "The methods agree on the sign. In r²SCAN, PBEsol and RPBE it lowers the work of this parting, which isn't the easiest. They span 0.28 eV, or 7% of the largest."}, "with_the_guest_on_the_face_of_the_other_material": {"form": "added, 1.8 Å beyond the outermost plane of the face of Ta", "r²SCAN": {"guest_to_neighbours_A": {"Ta": [2.54, 2.54, 2.72]}, "largest_move_of_the_host_A": 0.11, "guest_Bader_charge_e": -0.73, "change_in_work_function_eV": -0.2, "segregation_energy_eV": -7.98}, "change_in_work_of_separation_eV_per_guest": {"r²SCAN": -5.89, "PBEsol": -5.44, "RPBE": -5.77}, "at_this_coverage": {"r²SCAN": {"J_m2": -1.23, "percent_of_the_clean_work": -21.6}}, "agreement": "The methods agree on the sign. In r²SCAN, PBEsol and RPBE it lowers the work of separation of the interface. They span 0.45 eV, or 8% of the largest."}, "notes_on_the_results": {"doubts": ["The clean Ir parts more easily within itself, so this isn't where the joint would break, and its own atoms may also gain by staying on the other face."]}}, "structure": {"about": "The lowest form at the interface, relaxed in r²SCAN, in Å, from the guest outwards. The interface is normal to z.", "cell": [[-4.078, 7.063, 0.0], [-6.797, -7.063, 0.0], [-0.947, -0.616, 22.764]], "atoms": "Cl 0.00 0.00 0.00; Ta 1.70 1.36 -0.88; Ta -1.73 -1.30 -0.91; Ta -0.29 1.53 1.81; Ta 0.15 -1.56 1.81; Ta 1.65 -1.82 -0.75; Ta -1.73 1.83 -0.73; Ta 2.67 0.06 1.69; Ta -2.81 -0.09 1.68; Ir -1.34 0.10 -3.09; Ir 1.37 0.01 -3.09; Ir 0.02 -2.28 -3.01; Ta -0.25 -3.71 -0.75; Ir 0.01 2.35 -2.98; Ta 0.19 3.74 -0.73; Ta 2.12 2.87 1.59; Ta -2.25 -2.88 1.59; Ta 1.14 0.68 3.98; Ta 4.10 -0.60 -0.69; Ta -1.32 -0.74 3.99; Ta -4.23 0.62 -0.70; Ir 2.80 -2.32 -2.98; Ir -2.75 2.40 -2.98; Ir -2.70 -2.39 -3.06; Ta 0.83 -4.33 1.71; Ta -0.97 4.30 1.71; Ir 2.70 2.43 -3.06; Ta 4.13 2.34 -0.75; Ta 1.69 -2.15 4.03; Ta -1.87 2.10 4.02; Ir -4.02 -0.06 -3.10; Ir 4.09 0.14 -3.09; Ta 0.60 3.51 4.00; Ir 0.04 0.81 -5.30; Ta -0.75 -3.57 3.99; Ta 2.63 4.77 -0.75; Ir -1.33 -1.52 -5.30; Ir 1.39 -1.54 -5.31; Ta 3.59 2.11 3.96; Ir -1.31 -4.71 -3.06; Ta 4.14 -0.72 3.99; Ir 1.33 4.76 -3.05; Ta -3.77 -2.15 3.97; Ta -4.31 0.66 3.98; Ir -2.70 0.84 -5.28; Ir 2.73 0.85 -5.30; Ta 1.49 5.66 1.69; Ta -1.63 -5.68 1.70; Ir -1.34 3.18 -5.26; Ir 1.37 3.20 -5.29; Ta -0.46 1.42 6.28; Ta 0.23 -1.49 6.32; Ir 0.02 -3.85 -5.31; Ta 2.60 -0.06 6.32; Ir -4.03 -1.56 -5.32; Ta -2.84 -0.06 6.32; Ir -2.67 -3.89 -5.32; Ta 2.11 2.69 6.31; Ta -2.27 -2.79 6.31; Ir 0.03 -0.73 -7.50; Ta -0.91 4.28 6.31; Ir 0.01 5.57 -5.29; Ta 0.76 -4.37 6.31; Ir -1.33 1.62 -7.49; Ir 1.39 1.63 -7.50; Ir -2.69 -0.73 -7.50; Ir 2.75 -0.73 -7.50; Ir -1.33 -3.09 -7.51; Ir 1.40 -3.10 -7.50; Ir -1.30 -6.25 -5.30; Ir 0.03 3.98 -7.49; Ta 1.59 5.57 6.32; Ir 0.55 1.00 8.54; Ta -1.82 -5.64 6.28; Ir 4.11 1.61 -7.51; Ir -0.97 -1.30 8.59; Ir 1.83 -1.37 8.58; Ir 2.75 3.96 -7.51; Ir -2.22 1.07 8.59; Ir 3.22 1.07 8.59; Ir 0.04 -5.44 -7.50; Ir -0.91 3.30 8.63; Ir -3.61 -1.37 8.58; Ir 0.42 -3.62 8.68; Ir 1.78 3.45 8.68; Ir -2.27 -3.77 8.63; Ir -1.31 0.06 -9.70; Ir 1.40 0.07 -9.71; Ir 1.39 6.33 -7.51; Ir 0.03 -2.30 -9.70; Ir 0.03 2.41 -9.70; Ir -2.69 -2.30 -9.70; Ir 2.75 -2.29 -9.71; Ir 0.39 5.76 8.59; Ir -2.68 2.41 -9.70; Ir 2.75 2.40 -9.71; Ir -0.81 -6.07 8.54; Ir -4.04 0.07 -9.70; Ir 4.12 0.06 -9.71; Ir -1.33 -4.65 -9.71; Ir -0.90 0.24 10.83; Ir 1.39 4.76 -9.71; Ir 1.84 0.21 10.85; Ir 0.43 -2.09 10.87; Ir 0.46 2.57 10.86; Ir -2.27 -2.14 10.86; Ir -2.29 2.60 10.87; Ir -3.60 0.21 10.85; Ir 3.16 -2.14 10.85; Ir 3.15 2.61 10.87; Ir 4.54 0.24 10.83; Ir -0.90 -4.50 10.85; Ir 1.79 4.97 10.88"}, "notes_on_the_results": {"doubts": ["In its lowest form at the interface the guest has slipped into or just under the first layer of the Ta, and deeper places there may be lower still."]}, "run_times": ["relaxations with the learned potential PET-MAD, which propose the guest's sites, 3 runs (108 to 112 atoms): 163 to 245 s each on 16 vCPUs (AMD EPYC).", "r²SCAN relaxation, 14 runs (108 to 113 atoms): 135 to 871 s each on 8 vCPUs (AMD EPYC, Intel Xeon).", "r²SCAN single point, with a search for lower electronic states, in the DFT code, 8 runs (108 to 113 atoms): 302 to 1,222 s each on 16 vCPUs (AMD EPYC, Intel Xeon).", "r²SCAN single point, with a search for lower electronic states, in the DFT code (108 atoms): 48 s on one H100.", "PBEsol stresses of the perfect crystal, for its lattice, in the DFT code (1 atoms): 5 s on 16 vCPUs (AMD EPYC).", "PBEsol single point, with a search for lower electronic states, in the DFT code, 7 runs (108 to 113 atoms): 19 to 29 s each on one H200.", "RPBE stresses of the perfect crystal, for its lattice, in the DFT code (1 atoms): 5 s on 16 vCPUs (AMD EPYC).", "RPBE single point, with a search for lower electronic states, in the DFT code (108 atoms): 19 s on one H100.", "RPBE single point, with a search for lower electronic states, in the DFT code, 6 runs (108 to 113 atoms): 21 to 30 s each on one H200.", "r²SCAN relaxation, 4 runs (112 to 113 atoms): 16 to 26 s each on one H200.", "r²SCAN single point, with a search for lower electronic states, in the DFT code, 3 runs (112 to 113 atoms): 77 to 79 s each on one H200."]}